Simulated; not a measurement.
{"material": "amorphous SiO₂/largely crystalline HfO₂ with an oxide layer of 75% Mg and 25% W", "family": "dipole layers between amorphous silica and largely crystalline hafnia", "design": {"dopant": "Mg", "codopant": "W", "share": 25}, "added_cations_1e14_per_cm2": {"Mg": 5.44, "W": 1.81}, "method": "Learned potentials made this structure. NEP89 quenched the two films, and PET-MAD relaxed them, and then, with every mass set to 25 u, melted the middle of the stack at 5000 K, held it at 3200 K for 4.5 ps, cooled it to 1400 K in 9 ps and then to 100 K, and relaxed it. r²SCAN at 500 eV (PAW, Γ point, dipole correction) then relaxed it for up to 12 steps, towards 0.12 eV/Å. Atoms tagged 0 stayed where the potentials put them, and those tagged 2 moved as one body. The undoped stacks' and crystalline oxides' values were calculated beforehand in the DFT code, with the same PAW files. A threshold shift is the vacuum step of a blank, which is the same stack with a layer of HfO₂, less this stack's.", "check_against_measurements": "This method missed its check: for six elements, differences between mean shifts were 0.32 V off, where 0.25 was allowed and predicting no change gives 0.44. That supports a large change's direction, and not its size. The other quantities are unchecked. No measured shift was compared for W.", "limits": "There is no silicon channel, gate metal or fixed charge, and the layer was put at the interface by hand. The potentials have no explicit long-range electrostatics. PET-MAD's energies favour large dipoles more than r²SCAN's do, so it probably exaggerates differences between layers. The slab's free faces can set its gap. The melt's height is fixed by an assumed volume for each oxide, which the added thickness mostly repeats.", "note": "This is one small glass. Its step scatters from glass to glass by 0.6 to 1.2 V, depending on the layer, so only the mean of many is a prediction. A state's shares are as the DFT code divides it among the atoms, and another division would give other shares.", "zero_of_the_shifts": "The blank only adds HfO₂ to HfO₂, which should shift nothing, yet its vacuum step lies 0.26 ± 0.05 V from that of the stack with no layer, for an unknown cause. So the zero of these shifts is unsure by about that much, and those from the blank were mostly more negative than the measured ones. This layer's mean shift is negative from the blank and positive from the stack with no layer, so the calculation doesn't show which way it moves a threshold.", "threshold_shift_of_all_cells_V": {"mean": -0.252, "standard_error": 0.067, "cells": 127, "mean_from_the_stack_with_no_layer": 0.016}, "r2SCAN": {"vacuum_step_hafnia_less_silica_eV": -1.218, "slab_gap_eV": 3.029, "highest_filled_state_shares": {"O": 0.95, "Si": 0.0, "Hf": 0.05, "Mg": 0.0, "W": 0.0}, "lowest_empty_state_shares": {"O": 0.39, "Si": 0.0, "Hf": 0.05, "Mg": 0.01, "W": 0.54}, "threshold_shift_V": -0.197, "largest_force_left_eV_per_angstrom": 0.091, "dopants": {"Mg": {"effective_coordination_number": 4.0, "oxygen_bond_angstrom": 1.984, "share_of_its_oxygens_on_Si": 0.5, "share_of_its_oxygens_on_Hf": 0.6}, "W": {"effective_coordination_number": 4.36, "oxygen_bond_angstrom": 1.817, "share_of_its_oxygens_on_Si": 0.0, "share_of_its_oxygens_on_Hf": 0.67}}, "Si_O_Si_bridges": 42, "oxygens_on_one_Si": 12, "O_O_bonds": 0}, "structure_from_the_learned_potentials": {"cell_angstrom": [10.5, 10.5, 29.0], "elements": "O O O O O Si Si O Si Si Si O Si Si O O O Si O Si Si O O Si Si Si O O O O O Si O O O O O O O O Si O O O Si O O O O O O O O Si O O O Si Si O Si Si Si O Si O Si O O O O O Hf O O O Hf O Hf O O O O O O O Hf O O O Hf Hf O O O O Hf O O O O O O Hf Hf O Hf O Hf O O Hf O O Hf Hf O O Hf O Hf O Hf O Hf O Hf O O Hf O Hf O O Hf O O O O O O O Hf Hf Mg W O O Mg O W O O Mg O O O Mg O O O Mg Mg O", "tags": "10101100000011110010110100110001001100111010000101011100101101001011011021122222121211221221222121211111111222211122211221121112221212122121121111111111111111111111", "positions_angstrom": [[0.624, 8.583, 11.83], [6.463, 9.793, 5.403], [7.503, 4.722, 12.552], [7.145, 3.904, 5.784], [4.235, 1.397, 11.33], [9.374, 0.732, 9.167], [5.062, 9.721, 6.241], [4.737, 3.018, 6.327], [2.286, 0.317, 6.32], [1.471, 7.931, 7.589], [6.609, 5.971, 8.676], [3.157, 4.156, 8.057], [4.473, 6.311, 12.784], [1.875, 5.22, 12.163], [1.305, 8.181, 9.199], [10.374, 8.097, 17.059], [5.326, 6.929, 8.301], [5.747, 4.28, 6.518], [5.311, 7.035, 14.036], [3.699, 2.698, 7.517], [0.854, 9.211, 10.388], [4.927, 4.804, 13.05], [3.79, 0.089, 5.684], [7.227, 4.391, 11.0], [8.681, 3.822, 6.352], [6.807, 9.943, 8.67], [9.972, 9.943, 9.896], [4.25, 9.365, 11.084], [4.597, 8.189, 6.131], [6.177, 4.528, 8.069], [0.676, 4.201, 8.696], [4.573, 2.582, 10.266], [8.748, 3.639, 7.971], [8.982, 10.395, 5.464], [2.84, 6.381, 12.796], [6.834, 5.775, 10.233], [1.889, 9.407, 7.032], [8.011, 6.479, 7.955], [9.941, 2.087, 9.847], [7.716, 0.699, 9.199], [2.196, 4.335, 9.387], [4.516, 2.015, 8.735], [5.171, 1.462, 16.536], [9.978, 0.842, 7.68], [9.97, 1.032, 6.064], [5.452, 10.163, 7.78], [8.366, 7.775, 5.641], [3.189, 3.435, 10.331], [2.732, 6.909, 7.337], [1.974, 10.452, 10.594], [0.962, 0.732, 5.456], [0.118, 9.892, 15.081], [2.86, 10.412, 13.097], [3.308, 0.071, 11.51], [9.45, 2.54, 5.705], [2.49, 1.681, 7.194], [5.056, 7.047, 11.46], [7.912, 9.303, 5.982], [5.621, 8.564, 11.245], [6.52, 8.951, 9.946], [9.066, 6.73, 6.696], [6.085, 8.511, 14.17], [4.341, 6.862, 6.992], [4.889, 5.607, 6.087], [6.175, 1.956, 15.285], [9.337, 5.275, 6.014], [9.717, 3.582, 9.253], [5.055, 9.55, 14.817], [0.046, 7.358, 7.026], [1.86, 5.461, 10.539], [0.395, 4.982, 12.822], [7.828, 9.237, 7.616], [9.529, 9.511, 22.057], [3.852, 9.557, 19.982], [4.194, 2.35, 19.925], [0.142, 0.762, 21.778], [6.86, 7.761, 23.148], [5.709, 2.511, 23.587], [4.27, 2.51, 22.068], [2.901, 9.503, 23.53], [1.451, 6.835, 19.292], [0.457, 6.012, 23.593], [6.874, 5.988, 19.692], [5.71, 6.015, 23.587], [3.993, 5.915, 19.953], [9.399, 9.539, 19.91], [6.861, 4.262, 23.153], [2.9, 6.006, 23.541], [6.783, 0.77, 19.005], [0.142, 4.26, 21.781], [9.526, 2.512, 22.06], [6.948, 7.904, 19.727], [2.864, 0.76, 21.582], [5.389, 4.26, 21.772], [2.9, 2.502, 23.546], [2.419, 10.184, 16.33], [9.528, 6.012, 22.056], [9.314, 2.656, 20.009], [0.457, 2.509, 23.597], [1.091, 6.225, 15.676], [8.208, 7.892, 18.236], [5.072, 1.836, 14.097], [9.984, 2.928, 15.109], [0.905, 2.841, 13.689], [8.075, 6.925, 16.409], [4.066, 3.976, 17.962], [3.677, 0.479, 14.924], [5.391, 7.758, 21.762], [4.272, 6.008, 22.067], [2.867, 7.748, 21.582], [8.148, 2.515, 23.525], [3.211, 7.768, 19.357], [1.668, 2.126, 19.253], [8.849, 5.184, 17.493], [1.609, 7.757, 23.167], [1.607, 4.256, 23.173], [8.117, 4.261, 21.568], [2.404, 2.072, 14.69], [5.293, 5.617, 18.317], [8.117, 0.766, 21.568], [6.858, 0.762, 23.151], [8.412, 5.522, 14.933], [8.714, 0.963, 19.163], [8.148, 9.512, 23.518], [2.608, 3.736, 19.414], [6.476, 3.868, 18.734], [5.483, 2.202, 18.445], [2.864, 4.249, 21.589], [0.458, 9.509, 23.594], [4.274, 9.508, 22.059], [6.013, 3.293, 10.684], [1.609, 0.758, 23.169], [0.053, 1.216, 13.09], [0.145, 7.762, 21.773], [8.372, 4.393, 19.348], [5.709, 9.511, 23.581], [8.149, 6.015, 23.52], [8.419, 2.548, 17.758], [8.119, 7.759, 21.566], [1.477, 9.345, 18.628], [3.242, 4.555, 15.354], [5.387, 0.762, 21.766], [8.51, 3.68, 16.174], [10.276, 7.773, 19.147], [0.875, 9.91, 13.172], [0.696, 9.733, 16.856], [7.427, 8.253, 15.035], [5.29, 7.774, 18.732], [3.868, 3.407, 13.862], [6.441, 8.929, 12.614], [2.33, 5.441, 16.577], [8.789, 4.196, 10.452], [2.409, 3.743, 12.631], [2.433, 0.431, 19.715], [10.062, 0.432, 17.519], [6.554, 3.55, 15.484], [6.339, 6.119, 16.65], [6.445, 5.156, 14.285], [9.48, 6.052, 19.957], [3.443, 6.667, 17.406], [1.454, 4.453, 17.815], [9.14, 5.498, 13.145], [9.376, 0.934, 14.685], [7.602, 1.271, 15.18]]}, "structure_after_r2SCAN": {"cell_angstrom": [10.5, 10.5, 29.0], "elements": "O O O O O Si Si O Si Si Si O Si Si O O O Si O Si Si O O Si Si Si O O O O O Si O O O O O O O O Si O O O Si O O O O O O O O Si O O O Si Si O Si Si Si O Si O Si O O O O O Hf O O O Hf O Hf O O O O O O O Hf O O O Hf Hf O O O O Hf O O O O O O Hf Hf O Hf O Hf O O Hf O O Hf Hf O O Hf O Hf O Hf O Hf O Hf O O Hf O Hf O O Hf O O O O O O O Hf Hf Mg W O O Mg O W O O Mg O O O Mg O O O Mg Mg O", "tags": "10101100000011110010110100110001001100111010000101011100101101001011011021122222121211221221222121211111111222211122211221121112221212122121121111111111111111111111", "positions_angstrom": [[0.574, 8.641, 11.825], [6.463, 9.793, 5.403], [7.489, 4.774, 12.551], [7.145, 3.904, 5.784], [4.204, 1.42, 11.313], [9.354, 0.744, 9.158], [5.062, 9.721, 6.241], [4.737, 3.018, 6.327], [2.286, 0.317, 6.32], [1.471, 7.931, 7.589], [6.609, 5.971, 8.676], [3.157, 4.156, 8.057], [4.406, 6.469, 12.748], [1.813, 5.399, 12.075], [1.291, 8.207, 9.195], [10.214, 8.359, 17.003], [5.326, 6.929, 8.301], [5.747, 4.28, 6.518], [5.206, 7.235, 13.997], [3.699, 2.698, 7.517], [0.812, 9.238, 10.37], [4.869, 4.971, 13.03], [3.79, 0.089, 5.684], [7.215, 4.411, 11.007], [8.681, 3.822, 6.352], [6.807, 9.943, 8.67], [9.916, 9.936, 9.875], [4.147, 9.404, 11.018], [4.597, 8.189, 6.131], [6.177, 4.528, 8.069], [0.676, 4.201, 8.696], [4.56, 2.603, 10.263], [8.748, 3.639, 7.971], [8.982, 10.395, 5.464], [2.779, 6.558, 12.707], [6.83, 5.792, 10.234], [1.889, 9.407, 7.032], [8.011, 6.479, 7.955], [9.938, 2.09, 9.841], [7.7, 0.721, 9.174], [2.198, 4.354, 9.372], [4.516, 2.015, 8.735], [5.033, 1.72, 16.468], [9.978, 0.842, 7.68], [9.97, 1.032, 6.064], [5.452, 10.163, 7.78], [8.366, 7.775, 5.641], [3.173, 3.454, 10.329], [2.732, 6.909, 7.337], [1.894, 10.514, 10.572], [0.962, 0.732, 5.456], [-0.016, 10.107, 15.0], [2.779, 10.526, 13.066], [3.237, 0.129, 11.481], [9.45, 2.54, 5.705], [2.49, 1.681, 7.194], [5.056, 7.133, 11.423], [7.912, 9.303, 5.982], [5.548, 8.664, 11.212], [6.497, 8.986, 9.944], [9.066, 6.73, 6.696], [5.97, 8.718, 14.131], [4.341, 6.862, 6.992], [4.889, 5.607, 6.087], [6.073, 2.171, 15.225], [9.337, 5.275, 6.014], [9.712, 3.585, 9.252], [4.944, 9.748, 14.791], [0.046, 7.358, 7.026], [1.896, 5.557, 10.444], [0.318, 5.184, 12.694], [7.828, 9.237, 7.616], [9.316, 9.842, 21.979], [3.651, 9.878, 19.898], [4.013, 2.722, 19.852], [-0.071, 1.092, 21.7], [6.647, 8.092, 23.07], [5.496, 2.842, 23.509], [4.057, 2.84, 21.99], [2.688, 9.834, 23.452], [1.278, 7.115, 19.218], [0.244, 6.342, 23.515], [6.679, 6.276, 19.619], [5.497, 6.345, 23.509], [3.81, 6.227, 19.864], [9.212, 9.861, 19.834], [6.648, 4.593, 23.075], [2.687, 6.337, 23.463], [6.621, 1.15, 18.913], [-0.071, 4.59, 21.703], [9.313, 2.842, 21.982], [6.761, 8.191, 19.654], [2.651, 1.09, 21.504], [5.176, 4.59, 21.694], [2.688, 2.833, 23.468], [2.287, 10.428, 16.287], [9.315, 6.342, 21.978], [9.11, 2.977, 19.937], [0.244, 2.84, 23.519], [0.997, 6.551, 15.525], [8.034, 8.165, 18.176], [4.966, 2.05, 14.04], [9.862, 3.151, 14.976], [0.809, 3.018, 13.591], [7.967, 7.201, 16.358], [3.892, 4.299, 17.863], [3.577, 0.683, 14.887], [5.178, 8.088, 21.684], [4.059, 6.338, 21.989], [2.654, 8.078, 21.504], [7.935, 2.846, 23.447], [3.025, 8.084, 19.256], [1.483, 2.478, 19.21], [8.73, 5.47, 17.418], [1.396, 8.088, 23.089], [1.394, 4.587, 23.095], [7.904, 4.592, 21.49], [2.301, 2.262, 14.597], [5.127, 5.929, 18.218], [7.904, 1.096, 21.49], [6.645, 1.093, 23.073], [8.312, 5.788, 14.865], [8.552, 1.286, 19.061], [7.935, 9.843, 23.44], [2.42, 4.091, 19.323], [6.334, 4.164, 18.577], [5.282, 2.535, 18.357], [2.652, 4.58, 21.511], [0.245, 9.84, 23.516], [4.061, 9.838, 21.981], [5.992, 3.317, 10.699], [1.396, 1.088, 23.091], [-0.022, 1.389, 12.99], [-0.068, 8.093, 21.695], [8.193, 4.711, 19.264], [5.496, 9.842, 23.503], [7.936, 6.346, 23.442], [8.341, 2.83, 17.652], [7.906, 8.09, 21.488], [1.29, 9.626, 18.571], [3.113, 4.81, 15.259], [5.174, 1.092, 21.688], [8.445, 3.956, 16.09], [10.107, 8.078, 19.092], [0.778, 10.066, 13.1], [0.544, 9.996, 16.774], [7.334, 8.5, 14.961], [5.114, 8.083, 18.649], [3.759, 3.606, 13.83], [6.317, 9.122, 12.576], [2.199, 5.738, 16.454], [8.768, 4.19, 10.443], [2.333, 3.931, 12.563], [2.232, 0.756, 19.631], [9.912, 0.702, 17.431], [6.485, 3.758, 15.436], [6.226, 6.394, 16.58], [6.381, 5.35, 14.236], [9.284, 6.369, 19.889], [3.29, 6.975, 17.303], [1.292, 4.756, 17.672], [9.08, 5.714, 13.096], [9.238, 1.151, 14.556], [7.466, 1.432, 15.098]]}, "run_times": ["melt and quench of 2 cells with the learned potential PET-MAD, 64 runs (164 atoms): 1,999 to 5,488 s each on 4 vCPUs (AMD EPYC, Intel Xeon).", "r²SCAN relaxation, 128 runs (164 atoms): 104 to 896 s each on 16 vCPUs (AMD EPYC, Intel Xeon).", "HSE06 single point, 4 runs (164 atoms): 408 to 715 s each on 16 vCPUs (AMD EPYC, Intel Xeon)."]}